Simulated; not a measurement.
{"formula": "La4NiRh2", "space_group": "Fdd2", "property": "Bader charges", "method": {"name": "r²SCAN, with Bader's analysis of the density", "program": "our DFT code", "known_error": "In our tests on over 100 crystals, our DFT code's and VASP's mean charges of an element differed by 0.01 e in the median, and by about 0.3 e at most, in perchlorates, where our DFT code's match a calculation with all the electrons."}, "notes": ["Sites are numbered by element in the order of the structure's list, and are given only where an element's atoms differ by 0.05 e or more.", "A Bader charge is not an oxidation state: in a salt it's usually smaller, and in an alloy it also counts how the atoms share the space.", "Our own script averages the atoms' charges, and gives any maximum of the density on a bond between two like atoms of a non-metal or metalloid to those atoms.", "Electrons between the atoms, as in an electride, count as an atom's unless the density has a maximum there."], "values": {"mean_charges_e": {"La": 1.17, "Ni": -1.24, "Rh": -1.72}, "charges_of_unlike_sites_e": {"La1": 1.2, "La2": 1.14}, "mean_basin_volumes_Å3": {"La": 27.3, "Ni": 24.4, "Rh": 31.9}}, "structure": {"cell": {"a": 12.911, "b": 14.489, "c": 8.451}, "sites": [["La", "16b", 0.1194, 0.1657, 0], ["La", "16b", 0.122, 0.1677, 0.4926], ["Ni", "8a", 0, 0, 1.0013], ["Rh", "16b", -0.0021, 0.2513, 0.7471]], "relaxed_in": "r²SCAN", "starting_structure": "a calculated one from the Alexandria database"}, "ground_state": {"method": "r²SCAN", "program": "our DFT code", "energy_above_hull_meV_per_atom": 53, "magnetic_order": "none"}, "run_times": {"this_property": ["Our DFT code, r²SCAN single point with Bader charges (14 atoms, 240 k-points): 57 s on 16 vCPUs (Intel Xeon)."]}}